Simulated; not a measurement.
{"formula": "Ba2EuCu3O7", "space_group": "Pmmm", "property": "band gap", "method": {"name": "HSE06, without phonons or spin–orbit coupling", "program": "dft", "known_error": "In our tests HSE06 left no gap in two magnets that are measured to have one of about 1 eV or more."}, "notes": ["The calculation keeps the crystal's symmetry, so it could miss a gap that needs orbitals or charges to order, or atoms to pair.", "The remaining notes are on the crystal's structure and ground state.", "r²SCAN puts Eu's filled 4f levels too high, which narrows the gap of a compound of divalent Eu or closes it, and its volume can be 5% too small. It also binds trivalent Eu too weakly, by about 0.6 eV for each Eu atom beyond its usual error, in our test against measurement. r²SCAN binds monovalent Cu in oxides too weakly against divalent Cu and the metal, by about 0.1 eV for each Cu atom in our test against measurement. So it makes Cu₂O unstable against CuO and Cu, though the real one is stable.", "Without a U, r²SCAN can turn an insulating oxide or halide with moments into a metal.", "r²SCAN can give a metal moments that are too large, or that the real one lacks, and can choose the wrong order."], "caution": "The crystal's structure or ground state is in some doubt; see the notes after the results.", "values": {"band_gap_eV": 0.0}, "structure": {"cell": {"a": 3.841, "b": 3.882, "c": 11.678}, "sites": [["Ba", "2q", 0, 0, 0.319], ["Eu", "1a", 0, 0, 0], ["Cu", "1h", 0.5, 0.5, 0.5], ["Cu", "2t", 0.5, 0.5, 0.1484], ["O", "1d", 0.5, 0, 0.5], ["O", "2r", 0, 0.5, 0.1269], ["O", "2s", 0.5, 0, 0.1265], ["O", "2t", 0.5, 0.5, 0.3419]], "relaxed_in": "r²SCAN", "starting_structure": "a calculated one from the Materials Project"}, "ground_state": {"method": "r²SCAN", "program": "dft", "energy_above_hull_meV_per_atom": 1, "band_gap_eV": 0.0, "magnetic_order": "antiferromagnetic"}, "notes_on_the_results": {"notes": ["The remaining notes are on the crystal's structure and ground state.", "Its Eu has a moment of about 6 μB, which marks it as trivalent, or nearly so. The real trivalent ion has no moment in its ground state, since its orbital moment, which is left out here, cancels its spin. r²SCAN also puts its one empty majority-spin 4f level at or just above the Fermi level, which closes any real gap or makes it far too narrow."]}, "run_times": {"this_property": ["HSE06 single point with band energies, 2 runs (26 atoms, 75 k-points, bands at 7 k-points, spin-polarised): 32 to 37 min each on 32 vCPUs (AMD EPYC).", "PBEsol+U single point, 2 runs (26 atoms, 9 k-points, spin-polarised): 14 to 28 s each on 4 vCPUs (AMD EPYC).", "PBEsol+U search for the lowest filling of the orbitals (26 atoms, 9 k-points, spin-polarised, light settings): 82 s on 4 vCPUs (AMD EPYC).", "Together these used 37 vCPU-hours."]}}